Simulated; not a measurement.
{"formula": "Sc5Sn3Se", "space_group": "P6_3/mcm", "property": "optical response and colour of a metal", "method": {"name": "r²SCAN", "program": "dft", "known_error": "In our tests on 21 metals, its reflectance near 633 nm missed the measured one by 4 percentage points in the median, but by 19 to 28 in copper, TiN and AuAl₂, and in an earlier test by 38 in VN."}, "notes": ["The spectrum is that of independent particles, without local fields or spin–orbit coupling. The free electrons' damping isn't calculated, but taken as 0.1 eV. The transitions between bands are smeared by 0.1 eV, and their lifetimes, which would smooth peaks and dips, are left out.", "A reflectance is a flat surface's at normal incidence, and the colour is that of its mirror reflection in daylight. They and ε are means over polarisations. The film is free-standing and has that mean ε, and the sunlight is AM1.5G. The sphere is far smaller than the wavelength, and a value for a range is a mean over photon energy. The dip is the lowest clear local minimum from 390 to 750 nm, and its place is only rough.", "The lowest plasmon is taken as the first energy at which ε₁ rises through zero with an ε₂ under 2, or under 5 if that zero is sharp. The strongest peak of energy loss can lie far higher. Over 8 eV ε₁ often grazes zero, so the plasmon can be many eV wide, and another zero could have counted. Its energy hasn't been tested against measurement."], "structure": {"cell": {"a": 8.566, "c": 6.342}, "sites": [["Sc", "4d", "1/3", "2/3", 0], ["Sc", "6g", 0.2517, 0, 0.25], ["Sn", "6g", 0.6012, 0, 0.25], ["Se", "2b", 0, 0, 0]], "relaxed_in": "r²SCAN", "starting_structure": "a guess, made by putting other elements into another crystal's structure, and relaxing or resizing it with learned potentials"}, "values": {"unscreened_plasma_energy_of_free_electrons_eV": 1.69, "polarisation_of_plasmon_and_onset": "none, as they are those of the mean ε", "lowest_plasmon_eV": 15.14, "interband_onset_eV": null, "reflectance_percent": {"450 nm": 45, "550 nm": 49, "633 nm": 50, "650 nm": 50}, "permittivity_at_633_nm": {"ε1": 5.0, "ε2": 20}, "dip_in_reflectance": {"wavelength_nm": 410, "reflectance_percent": 41}, "interband_ε2": {"0.5 eV": 47, "0.75 eV": 32, "1 eV": 24, "1.25 eV": 17, "1.5 eV": 17, "2 eV": 19, "3 eV": 12, "5 eV": 9.3}, "colour_CIELAB": {"L*": 75, "a*": 1, "b*": 4, "C*": 4}, "sunlight_absorbed_by_an_opaque_piece_percent": 51, "daylight_through_a_10_nm_film_percent": 26, "width_of_hyperbolic_range_eV": 0.0, "absorption_of_a_small_sphere_in_water_um2_per_um3": {"400 to 700 nm": 15, "700 to 1350 nm": 5.2}, "mean_interband_ε2_from_800_to_2500_nm": 26}, "ground_state": {"method": "r²SCAN", "program": "dft", "energy_above_hull_meV_per_atom": 0, "magnetic_order": "none"}, "notes_on_the_results": {"notes": ["The mean ε₁ first rises through zero at 0.17 eV, but with an ε₂ of 86 that is too damped to count as a plasmon. The lowest zero that is sharp, or has little loss, is the plasmon at 15.14 eV.", "Up to 8 eV, the mean ε₂ of the transitions between bands has a local peak of 22 at 1.8 eV. It is already over 1 at 0.3 eV, the lowest energy that is looked at, so no onset is given. A clear window, in which it stays under 1 just above the plasmon, is looked for only where the plasmon lies under 5 eV.", "The absorption of a small sphere of it in water has no strong, clear peak between 0.5 and 5 eV, but rises to 53 μm² per μm³ by 5 eV. The sphere's plasmon needs ε₁ near −3.5 and a small ε₂.", "From 3.47 eV to 4.27 eV, ε₁ is negative for one polarisation and positive for another, and that is the widest of several such stretches. But to count as hyperbolic it has to be larger in size than ε₂ in both, and no such range is 0.05 eV wide. Within that stretch it comes nearest at 4.20 eV, where ε is 1.5 + 11i across c and −1.2 + 7.6i along c."]}, "run_times": {"this_property": ["r²SCAN single point with independent-particle optics (18 atoms, 175 k-points, 278 bands, k·p interpolation between the k-points): 2.7 min on 4 vCPUs (AMD EPYC)."]}}